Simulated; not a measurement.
{"material": "amorphous SiO₂/largely crystalline HfO₂ with an oxide layer of 75% Lu and 25% Be", "family": "dipole layers between amorphous silica and largely crystalline hafnia", "design": {"dopant": "Lu", "codopant": "Be", "share": 25}, "added_cations_1e14_per_cm2": {"Be": 1.81, "Lu": 5.44}, "method": "Learned potentials made this structure. NEP89 quenched the two films, and PET-MAD relaxed them, and then, with every mass set to 25 u, melted the middle of the stack at 5000 K, held it at 3200 K for 4.5 ps, cooled it to 1400 K in 9 ps and then to 100 K, and relaxed it. r²SCAN at 500 eV (PAW, Γ point, dipole correction) then relaxed it for up to 12 steps, towards 0.12 eV/Å. Atoms tagged 0 stayed where the potentials put them, and those tagged 2 moved as one body. The undoped stacks' and crystalline oxides' values were calculated beforehand in the DFT code, with the same PAW files. A threshold shift is the vacuum step of a blank, which is the same stack with a layer of HfO₂, less this stack's.", "check_against_measurements": "This method missed its check: for six elements, differences between mean shifts were 0.32 V off, where 0.25 was allowed and predicting no change gives 0.44. That supports a large change's direction, and not its size. The other quantities are unchecked. No measured shift was compared for Be. No measured shift was compared for Lu.", "limits": "There is no silicon channel, gate metal or fixed charge, and the layer was put at the interface by hand. The potentials have no explicit long-range electrostatics. PET-MAD's energies favour large dipoles more than r²SCAN's do, so it probably exaggerates differences between layers. The slab's free faces can set its gap. The melt's height is fixed by an assumed volume for each oxide, which the added thickness mostly repeats.", "note": "This is one small glass. Its step scatters from glass to glass by 0.6 to 1.2 V, depending on the layer, so only the mean of many is a prediction. A state's shares are as the DFT code divides it among the atoms, and another division would give other shares.", "zero_of_the_shifts": "The blank only adds HfO₂ to HfO₂, which should shift nothing, yet its vacuum step lies 0.26 ± 0.05 V from that of the stack with no layer, for an unknown cause. So the zero of these shifts is unsure by about that much, and those from the blank were mostly more negative than the measured ones. This layer's mean shift is negative from the blank and positive from the stack with no layer, so the calculation doesn't show which way it moves a threshold.", "threshold_shift_of_all_cells_V": {"mean": -0.246, "standard_error": 0.077, "cells": 128, "mean_from_the_stack_with_no_layer": 0.019}, "r2SCAN": {"vacuum_step_hafnia_less_silica_eV": -0.309, "slab_gap_eV": 3.793, "highest_filled_state_shares": {"Si": 0.0, "O": 0.96, "Hf": 0.04, "Lu": 0.0, "Be": 0.0}, "lowest_empty_state_shares": {"Si": 0.02, "O": 0.53, "Hf": 0.36, "Lu": 0.08, "Be": 0.0}, "threshold_shift_V": -1.783, "largest_force_left_eV_per_angstrom": 0.119, "dopants": {"Be": {"effective_coordination_number": 3.05, "oxygen_bond_angstrom": 1.578, "share_of_its_oxygens_on_Si": 0.33, "share_of_its_oxygens_on_Hf": 0.67}, "Lu": {"effective_coordination_number": 4.89, "oxygen_bond_angstrom": 2.194, "share_of_its_oxygens_on_Si": 0.58, "share_of_its_oxygens_on_Hf": 0.58}}, "Si_O_Si_bridges": 38, "oxygens_on_one_Si": 20, "O_O_bonds": 0}, "structure_from_the_learned_potentials": {"cell_angstrom": [10.5, 10.5, 29.0], "elements": "Si O Si Si Si O O O O Si O O Si O O O O O Si O O Si O O Si Si O Si O Si O O O O Si O O Si O Si O O O Si Si O Si Si Si O Si O O O Si O O O O O O O O Si O O O O O Si O O O Hf Hf Hf Hf Hf Hf O Hf O Hf O O O O O Hf Hf O O O O Hf O O O Hf O O O O O Hf O O O O Hf Hf Hf Hf O O O O O O O O Hf O Hf O O O Hf O O O O Hf O O O O Hf O Hf O O Hf O Lu Lu Lu O O O Lu Lu Be O Lu O O O O O O Be O", "tags": "1111011000111011111000110010011000100100011110010011110001100100001101111212212111112121222112222111121212112122121122111121122111221122222212221111111111111111111", "positions_angstrom": [[0.328, 8.455, 11.191], [0.307, 9.849, 11.937], [6.564, 7.73, 11.968], [2.214, 7.118, 9.573], [8.864, 7.868, 6.463], [1.047, 2.664, 10.01], [1.654, 5.852, 10.385], [5.533, 2.681, 6.8], [7.373, 4.471, 6.16], [2.384, 2.802, 9.016], [0.119, 7.326, 12.428], [9.302, 3.874, 10.382], [5.961, 1.84, 11.91], [10.433, 10.126, 8.691], [4.051, 9.958, 10.454], [9.093, 1.349, 9.923], [9.62, 8.036, 10.176], [3.408, 1.887, 9.864], [8.208, 7.505, 9.543], [9.747, 3.645, 5.511], [7.304, 3.575, 8.604], [9.928, 2.061, 5.891], [7.304, 1.154, 12.488], [8.369, 10.042, 16.661], [4.35, 5.27, 8.92], [6.373, 3.944, 7.31], [1.931, 8.265, 10.773], [0.784, 9.171, 7.679], [3.167, 4.187, 8.801], [5.272, 4.82, 11.801], [9.0, 5.317, 13.137], [6.188, 0.344, 5.781], [8.029, 0.079, 7.627], [1.421, 7.861, 8.364], [10.044, 2.475, 10.623], [2.064, 2.247, 7.552], [4.922, 0.519, 8.134], [1.725, 1.117, 15.378], [10.311, 8.581, 6.542], [8.949, 4.845, 6.293], [3.718, 6.763, 8.999], [0.723, 5.493, 14.987], [7.983, 7.661, 12.78], [8.524, 4.52, 9.15], [4.572, 0.739, 9.69], [1.906, 10.106, 6.996], [2.13, 1.106, 6.419], [8.714, 1.41, 13.178], [5.07, 1.144, 6.634], [5.334, 5.141, 7.651], [3.012, 7.623, 15.18], [5.45, 8.651, 12.608], [5.899, 1.43, 10.352], [8.045, 5.92, 9.777], [7.746, 10.481, 6.021], [3.649, 1.097, 5.835], [9.071, 6.394, 5.788], [5.254, 4.984, 10.209], [4.6, 1.31, 12.627], [9.815, 1.931, 7.52], [0.899, 1.515, 5.42], [3.468, 7.222, 18.172], [9.45, 4.824, 7.85], [9.256, 0.728, 8.459], [8.181, 7.773, 7.948], [7.981, 8.925, 5.581], [6.075, 3.455, 12.158], [9.856, 2.111, 12.217], [8.751, 1.072, 5.304], [0.248, 6.69, 15.903], [3.228, 3.195, 14.927], [3.756, 4.694, 12.352], [10.236, 6.594, 17.422], [7.05, 9.171, 23.267], [7.058, 3.991, 16.742], [8.8, 6.587, 22.168], [5.297, 1.335, 22.166], [3.571, 5.642, 19.368], [5.298, 6.584, 22.169], [8.613, 2.468, 14.429], [4.153, 4.437, 16.035], [1.626, 7.648, 16.181], [5.379, 7.9, 17.324], [8.294, 2.369, 17.064], [1.797, 10.466, 23.637], [6.898, 7.594, 15.982], [0.053, 5.178, 21.689], [1.635, 6.282, 19.866], [0.049, 9.174, 23.268], [1.798, 6.585, 22.173], [0.045, 10.428, 21.684], [7.219, 7.619, 18.498], [1.535, 1.386, 20.088], [3.546, 10.423, 21.682], [0.049, 3.922, 23.27], [7.05, 2.448, 21.878], [1.796, 2.772, 23.693], [3.997, 1.861, 18.996], [8.603, 8.196, 17.146], [3.465, 6.087, 15.105], [10.041, 8.86, 18.489], [8.8, 8.023, 23.695], [1.841, 9.312, 19.384], [5.298, 10.464, 23.638], [4.616, 1.043, 17.456], [0.05, 7.704, 21.878], [5.472, 2.687, 16.679], [9.04, 6.14, 20.057], [8.796, 10.464, 23.642], [1.37, 7.75, 18.443], [8.8, 1.336, 22.167], [3.549, 9.171, 23.266], [0.2, 10.478, 19.6], [1.798, 8.025, 23.696], [8.582, 4.875, 15.724], [5.724, 5.464, 17.692], [7.05, 10.421, 21.682], [3.548, 7.698, 21.88], [5.272, 6.39, 20.098], [8.957, 1.196, 20.047], [0.612, 2.351, 15.329], [7.131, 5.863, 19.502], [0.048, 2.456, 21.875], [9.417, 1.042, 16.013], [2.434, 8.132, 13.724], [7.05, 7.698, 21.879], [8.796, 5.214, 23.639], [10.048, 4.012, 14.219], [7.657, 4.084, 18.765], [0.022, 1.375, 17.922], [5.299, 2.772, 23.692], [3.545, 5.171, 21.686], [9.192, 2.716, 18.86], [2.738, 1.212, 16.669], [7.046, 5.172, 21.684], [3.548, 2.449, 21.878], [5.296, 5.213, 23.642], [3.547, 3.92, 23.269], [8.8, 2.772, 23.695], [1.796, 1.337, 22.164], [0.194, 3.96, 19.17], [5.299, 8.023, 23.693], [7.049, 3.92, 23.267], [1.798, 5.215, 23.649], [0.317, 9.213, 13.956], [2.893, 2.713, 13.008], [3.717, 9.752, 12.465], [0.705, 10.372, 15.75], [2.276, 0.712, 13.89], [5.422, 9.776, 17.83], [1.894, 5.869, 12.483], [1.978, 2.526, 18.453], [10.418, 5.251, 20.081], [1.114, 3.98, 12.895], [7.354, 6.164, 14.45], [5.951, 4.732, 15.132], [4.144, 8.549, 15.791], [9.655, 7.701, 15.221], [3.11, 4.368, 17.898], [6.071, 6.14, 12.362], [9.216, 0.14, 14.034], [9.201, 6.712, 12.591], [6.945, 8.072, 10.408]]}, "structure_after_r2SCAN": {"cell_angstrom": [10.5, 10.5, 29.0], "elements": "Si O Si Si Si O O O O Si O O Si O O O O O Si O O Si O O Si Si O Si O Si O O O O Si O O Si O Si O O O Si Si O Si Si Si O Si O O O Si O O O O O O O O Si O O O O O Si O O O Hf Hf Hf Hf Hf Hf O Hf O Hf O O O O O Hf Hf O O O O Hf O O O Hf O O O O O Hf O O O O Hf Hf Hf Hf O O O O O O O O Hf O Hf O O O Hf O O O O Hf O O O O Hf O Hf O O Hf O Lu Lu Lu O O O Lu Lu Be O Lu O O O O O O Be O", "tags": "1111011000111011111000110010011000100100011110010011110001100100001101111212212111112121222112222111121212112122121122111121122111221122222212221111111111111111111", "positions_angstrom": [[0.386, 8.511, 11.177], [0.308, 9.908, 11.91], [6.715, 7.798, 11.994], [2.238, 7.154, 9.587], [8.864, 7.868, 6.463], [1.048, 2.681, 9.976], [1.745, 5.912, 10.481], [5.533, 2.681, 6.8], [7.373, 4.471, 6.16], [2.384, 2.802, 9.016], [0.256, 7.411, 12.452], [9.302, 3.867, 10.374], [6.104, 1.943, 11.895], [10.433, 10.126, 8.691], [4.178, 10.026, 10.554], [9.099, 1.35, 9.924], [9.691, 7.999, 10.175], [3.428, 1.892, 9.85], [8.261, 7.509, 9.544], [9.747, 3.645, 5.511], [7.304, 3.575, 8.604], [9.928, 2.061, 5.891], [7.442, 1.26, 12.498], [8.574, 10.155, 16.74], [4.35, 5.27, 8.92], [6.373, 3.944, 7.31], [1.969, 8.361, 10.714], [0.784, 9.171, 7.679], [3.167, 4.187, 8.801], [5.396, 4.905, 11.799], [9.175, 5.381, 13.164], [6.188, 0.344, 5.781], [8.029, 0.079, 7.627], [1.421, 7.861, 8.364], [10.064, 2.477, 10.607], [2.064, 2.247, 7.552], [4.922, 0.519, 8.134], [1.906, 1.164, 15.438], [10.311, 8.581, 6.542], [8.949, 4.845, 6.293], [3.718, 6.763, 8.999], [0.91, 5.644, 14.986], [8.141, 7.714, 12.784], [8.522, 4.523, 9.15], [4.631, 0.787, 9.706], [1.906, 10.106, 6.996], [2.13, 1.106, 6.419], [8.852, 1.498, 13.208], [5.07, 1.144, 6.634], [5.334, 5.141, 7.651], [3.224, 7.721, 15.215], [5.643, 8.737, 12.677], [5.958, 1.514, 10.343], [8.052, 5.928, 9.772], [7.746, 10.481, 6.021], [3.649, 1.097, 5.835], [9.071, 6.394, 5.788], [5.269, 5.029, 10.209], [4.766, 1.439, 12.672], [9.815, 1.931, 7.52], [0.899, 1.515, 5.42], [3.666, 7.331, 18.202], [9.45, 4.824, 7.85], [9.256, 0.728, 8.459], [8.181, 7.773, 7.948], [7.981, 8.925, 5.581], [6.242, 3.556, 12.112], [9.979, 2.147, 12.206], [8.751, 1.072, 5.304], [0.449, 6.835, 15.926], [3.456, 3.309, 15.041], [3.913, 4.789, 12.434], [10.449, 6.729, 17.448], [7.223, 9.331, 23.315], [7.284, 4.095, 16.8], [8.973, 6.747, 22.216], [5.471, 1.495, 22.213], [3.724, 5.793, 19.457], [5.471, 6.745, 22.217], [8.784, 2.57, 14.448], [4.392, 4.555, 16.135], [1.834, 7.778, 16.198], [5.584, 8.005, 17.368], [8.559, 2.515, 17.089], [1.97, 10.626, 23.684], [7.12, 7.712, 16.031], [0.226, 5.338, 21.737], [1.816, 6.482, 19.924], [0.222, 9.334, 23.316], [1.971, 6.745, 22.22], [0.218, 10.588, 21.732], [7.404, 7.744, 18.555], [1.707, 1.542, 20.137], [3.72, 10.583, 21.729], [0.222, 4.082, 23.318], [7.223, 2.608, 21.926], [1.969, 2.932, 23.741], [4.2, 1.92, 19.016], [8.803, 8.303, 17.229], [3.674, 6.183, 15.194], [10.223, 8.974, 18.582], [8.973, 8.183, 23.743], [2.054, 9.505, 19.345], [5.471, 10.624, 23.686], [4.832, 1.128, 17.478], [0.223, 7.864, 21.926], [5.7, 2.799, 16.761], [9.221, 6.268, 20.086], [8.97, 10.624, 23.69], [1.586, 7.917, 18.46], [8.973, 1.496, 22.215], [3.722, 9.331, 23.314], [0.384, 10.618, 19.652], [1.972, 8.185, 23.744], [8.808, 4.996, 15.765], [5.983, 5.591, 17.711], [7.224, 10.581, 21.73], [3.721, 7.858, 21.928], [5.447, 6.507, 20.133], [9.149, 1.365, 20.084], [0.823, 2.423, 15.35], [7.315, 5.971, 19.552], [0.221, 2.616, 21.923], [9.6, 1.138, 16.058], [2.63, 8.183, 13.741], [7.223, 7.858, 21.926], [8.969, 5.374, 23.687], [10.214, 4.12, 14.292], [7.875, 4.19, 18.821], [0.241, 1.489, 17.953], [5.472, 2.932, 23.74], [3.718, 5.331, 21.734], [9.437, 2.864, 18.897], [2.938, 1.273, 16.702], [7.219, 5.332, 21.732], [3.721, 2.609, 21.926], [5.47, 5.373, 23.69], [3.72, 4.08, 23.317], [8.973, 2.932, 23.743], [1.969, 1.497, 22.212], [0.437, 4.112, 19.221], [5.472, 8.183, 23.74], [7.222, 4.08, 23.315], [1.972, 5.375, 23.696], [0.453, 9.309, 13.945], [3.057, 2.831, 13.138], [3.929, 9.869, 12.586], [0.872, 10.433, 15.781], [2.477, 0.772, 13.951], [5.639, 9.869, 17.874], [2.041, 5.98, 12.586], [2.202, 2.624, 18.484], [10.596, 5.395, 20.132], [1.283, 4.067, 12.968], [7.548, 6.277, 14.51], [6.174, 4.827, 15.184], [4.356, 8.666, 15.802], [9.849, 7.835, 15.246], [3.358, 4.472, 18.008], [6.203, 6.22, 12.346], [9.353, 0.234, 14.078], [9.355, 6.765, 12.602], [7.041, 8.134, 10.425]]}, "run_times": ["melt and quench of 2 cells with the learned potential PET-MAD, 64 runs (163 atoms): 2,660 to 5,688 s each on 4 vCPUs (AMD EPYC, Intel Xeon).", "r²SCAN relaxation, 128 runs (163 atoms): 134 to 571 s each on 16 vCPUs (AMD EPYC, Intel Xeon).", "HSE06 single point, 4 runs (163 atoms): 427 to 854 s each on 16 vCPUs (AMD EPYC, Intel Xeon)."]}